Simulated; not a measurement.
{"formula": "SrCuNiF6", "space_group": "C2", "property": "effective masses", "method": {"name": "r²SCAN+U without spin–orbit coupling or phonons, as the bare bands' conductivity masses, averaged over each edge's carriers at 300 K", "program": "The DFT code and BoltzTraP2 26.3.1"}, "notes": ["A carrier's mass is the harmonic mean over directions.", "The distance to the next band is the least at one k-point, among the states within 0.1 eV of the edge.", "The moments are held in their order, which a real crystal may have lost at 300 K. Another order, even of nearly the same energy, can halve or double a heavy mass.", "Values are capped at 50 mₑ. A heavier mass is only rough, and the interpolation's noise can make it far too light.", "These masses can depend strongly on the U, and with the same U two codes differed by a quarter in one of our tests. Real carriers in such a crystal may hop as small polarons, which are left out.", "The remaining notes are on the crystal's structure and ground state.", "r²SCAN+U can choose the wrong magnetic order, or give one to a crystal that really has none."], "caution": "Some of these results are doubtful; see the notes after them.", "values": {"electron_mass_mₑ": "over 50", "electron_masses_by_direction_mₑ": {"at 9° from [101]": 40, "along b": "over 50", "at 8° from [10−1]": "over 50"}, "electron_density_of_states_mass_mₑ": 23, "effective_density_of_conduction_states_at_300_K_per_cm3": 2.8e+21, "distance_to_the_next_conduction_band_of_its_spin_eV": 2.72, "hole_mass_mₑ": 48, "hole_masses_by_direction_mₑ": {"at 5° from [10−1]": 17, "at 7° from [101]": "over 50", "along b": "over 50"}, "hole_density_of_states_mass_mₑ": 23, "effective_density_of_valence_states_at_300_K_per_cm3": 2.9e+21, "distance_to_the_next_valence_band_of_its_spin_eV": 0.75}, "structure": {"cell": {"a": 5.41, "b": 8.868, "c": 5.253, "beta": 92.26}, "sites": [["Sr", "2a", 0, 0, 0], ["Cu", "2b", 0, 0.3266, 0.5], ["Ni", "2b", 0, 0.6634, 0.5], ["F", "4c", 0.1348, 0.4877, 0.7098], ["F", "4c", 0.1662, 0.8072, 0.7351], ["F", "4c", 0.1815, 0.1744, 0.6933]], "relaxed_in": "r²SCAN+U (U = 2.4 eV on Ni)", "starting_structure": "a calculated one from the Alexandria database"}, "ground_state": {"method": "r²SCAN+U", "program": "dft", "energy_above_hull_meV_per_atom": 42, "magnetic_order": "antiferromagnetic"}, "notes_on_the_results": {"notes": ["Electrons: 39.7 mₑ at 9° from [101], 120 along b and 310 at 8° from [10−1], with a harmonic mean of 82. Their density-of-states mass, with all bands and valleys, is 23.4 mₑ. At the edge's own wavevector, the next band of its spin lies 2.79 eV higher. Among the states within 0.1 eV of the edge, that vertical distance falls to about 2.72 eV.", "Holes: 17.2 mₑ at 5° from [10−1], 220 at 7° from [101] and over 100000 along b, with a harmonic mean of 47.8. Their density-of-states mass, with all bands and valleys, is 23.5 mₑ. At the edge's own wavevector, the next band of its spin lies 0.75 eV lower. Among the states within 0.1 eV of the edge, that vertical distance is no smaller.", "The gap of these bands, 1.30 eV, is well under HSE06's, 4.57, but HSE06 can overstate the gaps of such compounds, so either may be the nearer.", "The magnetic cell is twice as large as the crystal's primitive cell. That folds the bands, so the next band can be the same one, brought from another wavevector.", "The remaining notes are on the crystal's structure and ground state.", "The crystal has moments on Cu, which has no U, and in our tests on such compounds the gap in r²SCAN+U was typically a third of HSE06's."], "on_the_method": {"known_error": "We have no test on magnets or on bands as narrow as its electrons' and holes', whose masses depend strongly on the functional and the U, and whose real carriers often hop as small polarons."}}, "run_times": {"this_property": ["r²SCAN+U single point with band energies, 4 runs (18 atoms, 150 k-points, spin-polarised): from 36 s (bands at 32 k-points) to 97 s (bands at 320 k-points) on 16 vCPUs (AMD EPYC), summing to 4.5 min.", "BoltzTraP2, band interpolation and Boltzmann transport (18 atoms, 4 bands, 73 irreducible k-points): 4 s on 4 vCPUs (AMD EPYC).", "Together these used 72 vCPU-minutes."]}}